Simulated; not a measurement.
{"material": "amorphous Si₈₇Mg₁₃ oxide", "nominal_atomic_percent": {"Mg": 4.53, "O": 65.16, "Si": 30.31}, "how_its_cells_were_made": "The learned potential PET-MAD-S 1.6 cooled 6 melts of about 100 atoms (starting temperature 4300 to 4500 K) at 94 to 99 K/ps, with its pressure corrected to DFT's, to 45% of their starting temperature, and then to 300 K in a few ps. VASP, in r²SCAN+rVV10 without spin, then relaxed each glass's atoms and volume at 0 K. Springs kept the hot anions from pairing. So fast a quench leaves more disorder than a real glass has, and the composition may really crystallise or unmix.", "cell": "Number 3 of 6. One cell's values scatter about the glass's.", "atoms_in_the_cell": {"Mg": 5, "O": 65, "Si": 30}, "structure": {"method": "A learned potential's quench, last relaxed in r²SCAN+rVV10 by our DFT code.", "cubic_cell_side_angstrom": 11.297, "positions_angstrom": {"Mg": [[10.05, 6.39, 6.94], [6.69, 7.95, 4.21], [4.06, 7.14, 5.31], [10.3, 4.23, 9.3], [0.6, 7.43, 4.87]], "O": [[10.59, 0.47, 0.42], [1.5, 7.13, 9.07], [3.72, 3.84, 8.4], [9.86, 10.53, 7.0], [4.81, 8.33, 3.81], [2.85, 4.51, 10.8], [8.06, 8.71, 6.99], [1.07, 3.86, 4.06], [7.73, 1.54, 10.91], [3.2, 8.96, 8.61], [9.8, 6.19, 1.45], [6.96, 10.51, 0.05], [3.98, 6.43, 8.45], [3.56, 7.46, 10.78], [5.88, 7.64, 6.1], [8.62, 9.61, 4.64], [10.81, 6.04, 3.72], [7.92, 8.14, 10.85], [7.83, 6.65, 8.44], [3.23, 8.67, 1.71], [2.68, 0.57, 1.23], [9.91, 3.82, 4.9], [5.69, 1.4, 6.65], [7.71, 4.23, 9.12], [2.22, 11.05, 10.08], [0.33, 5.68, 5.97], [6.61, 2.27, 1.88], [2.95, 10.43, 3.52], [0.15, 4.82, 11.04], [11.07, 0.38, 9.1], [6.58, 0.44, 8.93], [10.19, 8.36, 2.94], [4.12, 0.06, 8.37], [10.38, 8.11, 5.95], [6.42, 6.1, 10.48], [0.17, 1.68, 2.72], [8.42, 5.08, 6.61], [7.04, 0.83, 4.28], [1.81, 3.42, 1.62], [7.72, 4.05, 0.41], [2.38, 7.96, 4.32], [5.78, 2.82, 4.4], [8.14, 6.8, 3.6], [9.15, 2.2, 1.8], [4.84, 0.72, 2.78], [9.75, 11.02, 2.74], [1.34, 6.0, 1.37], [11.14, 7.57, 11.03], [9.98, 2.62, 10.23], [3.64, 1.99, 10.45], [5.87, 4.96, 7.42], [3.64, 5.44, 6.07], [2.59, 1.78, 3.55], [8.79, 10.63, 9.51], [5.4, 3.76, 10.46], [7.98, 2.54, 6.17], [7.85, 9.21, 2.14], [1.13, 1.97, 10.75], [4.33, 9.92, 10.77], [10.21, 3.49, 7.52], [5.71, 8.34, 0.94], [6.15, 8.39, 8.82], [10.41, 6.27, 8.83], [5.89, 10.14, 6.89], [10.8, 8.98, 8.87]], "Si": [[10.25, 1.02, 1.9], [6.66, 1.92, 5.48], [7.55, 0.14, 10.16], [2.43, 1.07, 11.01], [6.45, 8.65, 7.21], [11.18, 6.24, 0.63], [1.38, 2.7, 3.01], [3.25, 0.52, 2.76], [1.63, 4.59, 0.54], [3.88, 3.52, 9.99], [6.05, 1.66, 3.23], [4.22, 5.12, 7.49], [9.57, 6.8, 2.95], [9.29, 9.28, 6.12], [3.35, 8.85, 3.34], [9.2, 3.58, 6.34], [7.86, 2.5, 0.89], [10.15, 10.46, 8.62], [9.14, 9.6, 3.08], [7.08, 7.36, 9.69], [3.49, 10.32, 9.43], [7.37, 5.21, 7.84], [5.58, 0.19, 7.71], [10.93, 1.4, 10.38], [11.22, 4.77, 4.73], [6.8, 4.52, 10.47], [4.19, 8.61, 0.43], [3.06, 7.46, 9.23], [11.26, 7.52, 9.41], [7.14, 9.05, 0.68]]}}, "density": {"method": "The volume that VASP's r²SCAN+rVV10 gave after the learned potential's quench.", "known_error": "It was 4% from the measured density (root mean square) in 45 oxide glasses and dense films.", "g_per_cm3": 2.31}, "thermal_conductivity": {"method": "Calculated by the harmonic theory of Allen and Feldman, in r²SCAN+rVV10 without spin, by our plane-wave PAW DFT code. That relaxed the cell's atoms again at its volume, to 0.003 eV/Å, and found its force constants by perturbation theory, at 500 eV and Γ. They were interpolated to 4×4×4 wavevectors, with the long-ranged forces of the Born charges. A mode's diffusivity sums its couplings to the others by the heat flux, and we gave that sum's delta function a Gaussian's standard deviation of 1.5 meV, which is four spacings of the lower half of the modes. The modes have Bose–Einstein statistics, and the structure is frozen at every temperature. Anharmonicity, the long free paths of sound waves, any electrons' heat and a film's interfaces are left out.", "known_error": "It usually reads low, and it failed its check on films. For about 55 bulk oxide glasses at room temperature, it gave a median 0.8 of the measured value, and 0.65 to 1.1 for eight in ten. About a quarter of those were measured as diffusivities, which we multiplied by our own heat capacities. For 19 oxide and nitride films the median was 0.8 too, but that range was 0.5 to 1.6, and it predicted the changes between one laboratory's films no better than assuming none. In–Zn and In–Ga–Zn oxides read 0.45 to 0.75, and no oxide of Hf or Zr could be checked. Other temperatures are nearly unchecked, and the cold values can be much lower still, as Si₃N₄'s was at 100 K.", "at_300_k_w_per_m_k": 0.934, "along_x_y_and_z_at_300_k_w_per_m_k": [0.941, 0.872, 0.989], "by_temperature_w_per_m_k": {"100 K": 0.464, "150 K": 0.649, "200 K": 0.776, "250 K": 0.867, "300 K": 0.934, "400 K": 1.02, "500 K": 1.08, "600 K": 1.12}}, "dielectric_response": {"method": "Perturbation theory in r²SCAN+rVV10 by our DFT code, on a shifted 2×2×2 mesh, with the ions' part from the harmonic modes at Γ. One soft mode can dominate that part in a cell.", "known_error": "These weren't themselves checked against measurements. In 356 oxide cells both constants were a median 2% above those of a method in VASP, whose static constant erred by about 25% against measured oxides. That one was 1.6 to 1.8 times too high for five of nine films with much La or Zr, and only 0.4 to 0.6 of the four highest measured constants, those of Nb₂O₅, SrTa₂O₆, LaLuO₃ and a bismuth borate.", "electronic_dielectric_constant": 2.21, "static_dielectric_constant": 4.57, "mean_born_charges_e": {"Mg": 1.99, "O": -1.6, "Si": 3.13}}, "run_times": ["r²SCAN+rVV10 relaxation, perturbation theory with a field and Allen–Feldman sums in our DFT code (100 atoms): 497 s on 16 vCPUs (AMD EPYC)."]}